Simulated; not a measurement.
{"formula": "K4CuNp3O12", "space_group": "I4/mmm", "property": "magnetic ordering temperature, exchange couplings and magnons", "method": {"name": "r²SCAN+U (U = 1 eV on Np) fit to collinear orders' energies, with a classical Monte Carlo", "program": "The DFT code and UppASD 6.0.2", "known_error": "Our tests had too few crystals with such spins to give its error."}, "notes": ["These values belong to the calculated collinear order, which may well not be the real one, and another order would have others.", "The couplings are from the energies of collinear orders, with the relaxed crystal held. 23 runs were made, in cells of up to 40 atoms. The k-meshes have 32 to 64 points.", "The Curie–Weiss temperature is much rougher than an ordering temperature, and can have the wrong sign where couplings compete.", "With the same couplings, quantum spins S would have mean-field and Curie–Weiss temperatures (S + 1)/S times as large as these classical ones.", "With a U the couplings and magnons may still be too strong. Classical spins order too low, which can hide that in the temperature.", "An element's sites are numbered as they come in the structure.", "The remaining notes are on the crystal's structure and ground state.", "The ground state's moments on neptunium are the spins alone, without the orbital moments that spin–orbit coupling brings. The real moments on neptunium, and their order, may be quite different, or they may vanish.", "An order of f orbitals can distort a crystal far more here than it really does.", "r²SCAN+U can choose the wrong magnetic order, or give one to a crystal that really has none."], "caution": "The crystal's structure or ground state is in some doubt; see the notes after the results.", "values": {"curie_temperature_K": null}, "structure": {"cell": {"a": 8.306, "c": 8.57}, "sites": [["K", "8f", 0.25, 0.25, 0.25], ["Cu", "2a", 0, 0, 0], ["Np", "2b", 0, 0, 0.5], ["Np", "4c", 0, 0.5, 0], ["O", "4d", 0, 0.5, 0.25], ["O", "4e", 0, 0, 0.2813], ["O", "8i", 0.2572, 0, 0], ["O", "8j", 0.2443, 0.5, 0]], "relaxed_in": "r²SCAN+U (U = 1 eV on Np)", "starting_structure": "a calculated one from the Alexandria database"}, "ground_state": {"method": "r²SCAN+U", "program": "dft", "energy_above_hull_meV_per_atom": 53, "magnetic_order": "ferrimagnetic"}, "notes_on_the_results": {"notes": ["Because of the f moments of Np, none of the figures below is given as a value.", "They are fitted to E = −Σ J e·e over pairs of unit vectors, so a positive J favours parallel spins. There are 15 couplings, out to 8.3 Å, which take in those of longer bonds. Of the couplings, 5 are too small to tell from none, and taken as none. The fit misses the energies by 0.04 meV per spin, where those energies span 50 meV per spin. The spins are Cu 1.0, Np2 1.0 and Np1 1.0 μB, by the orders' net moments. Spin–orbit coupling is left out, and the functional describes the f moments of Np badly, so what follows may be far from the truth. One of the orders lies 2.6 meV per spin below the calculated order.", "The chief couplings in meV, each with the first atom's number of such neighbours and how their spins lie: Cu–Np2 +19.0 (4 at 4.15 Å, parallel); Np2–Np1 −4.5 (2 at 4.15 Å, opposed), −0.13 (4 at 5.97 Å, opposed); Cu–Np1 −0.9 (2 at 4.28 Å, opposed), −0.23 (4 at 5.87 Å, opposed); Np2–Np2 −3.9 (2 at 4.28 Å, parallel), −0.43 (4 at 5.87 Å, parallel), −0.25 (2 at 8.31 Å, parallel); Cu–Cu +1.1 (4 at 8.31 Å, parallel); Np1–Np1 +0.12 (4 at 8.31 Å, parallel).", "All of one atom's couplings add up to: Cu +83.1, Np2 +37.6, Np1 +22.3 meV. In such a sum each counts as positive where it favours this order. In the model, parallel spins lie 11 meV per spin above this order, with the structure held.", "Cooled in UppASD, the model ends in another collinear order, 2.6 meV per spin below this order. That gain is 10.2% of the cooled state's energy. In that state the Np2–Np2 pairs at 4.28 Å that are parallel in this order have a mean cosine of −1.00, and the Cu–Np1 pairs at 4.28 Å that are opposed in this order have a mean cosine of +1.00.", "In a classical Monte Carlo (UppASD) the cooled state orders at 128 K, against 232 K in mean field. That state isn't the collinear order that was calculated. The Curie–Weiss temperature is +90 K for these classical spins. In a ferrimagnet the Curie–Weiss temperature describes only the susceptibility far above the transition, and says little about the transition itself.", "The remaining notes are on the crystal's structure and ground state.", "The crystal's relaxation began in space group Im-3m with 20 atoms in the primitive cell, and didn't keep that symmetry.", "The crystal has moments on Cu, which has no U, and in our tests on such compounds the gap in r²SCAN+U was typically a third of HSE06's."]}, "run_times": {"this_property": ["r²SCAN+U single point, 6 runs (20 atoms, 4×4×4 k-mesh, spin-polarised): 58 s to 2.1 min each on 4 vCPUs, summing to 9.9 min.", "r²SCAN+U single point, 17 runs (40 atoms, spin-polarised): from 35 s to 3.5 min (both of those: 36 k-points) on 16 vCPUs (Intel Xeon), summing to 28 min.", "UppASD, classical Heisenberg Monte Carlo temperature scan with the model's ground state (4 spins and 34 couplings per cell, supercells of some thousands of spins): 29 s on 16 vCPUs (AMD EPYC).", "Together these used 8.2 vCPU-hours."]}}